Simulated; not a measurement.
{"formula": "K2PdF6", "space_group": "P-3m1", "property": "large polarons", "method": {"name": "r²SCAN, by Fröhlich's model and Feynman's solution of it, from the band masses, the Born charges and the vibrations at Γ", "program": "dft", "known_error": "In our tests on six simple semiconductors and halides, the electrons' coupling lay within 20% of the value that follows from measurements in five (listed by Devreese, arXiv:cond-mat/0004497) and was half of it in CuCl (whose measured phonon we took from memory), and holes, edges of d or f bands and compounds of Pb, Bi or Po weren't tested."}, "notes": ["Masses are in electron masses, at the polar phonons' energy from each band edge, and α is the Fröhlich coupling. The model leaves out short-range forces, which can trap a carrier whatever its α.", "The remaining notes are on the crystal's structure and ground state.", "In our tests on compounds of Rh, Ir, Pd, Pt or Au with oxygen or a halogen, the gap in r²SCAN was typically 30 to 50% narrower than HSE06's, which may itself be too wide."], "caution": "Some of these results are doubtful; see the notes after them.", "values": {"electron_frohlich_coupling": 11.8, "electron_polaron_binding_meV": null, "electron_polaron_mass_m_e": null, "hole_frohlich_coupling": null, "hole_polaron_binding_meV": null, "hole_polaron_mass_m_e": null, "mean_longitudinal_polar_phonon_meV": 29}, "structure": {"cell": {"a": 5.709, "c": 4.616}, "sites": [["K", "2d", "1/3", "2/3", 0.2835], ["Pd", "1a", 0, 0, 0], ["F", "6i", 0.1627, 0.8373, 0.7736]], "relaxed_in": "r²SCAN", "starting_structure": "a calculated one from the Materials Project"}, "ground_state": {"method": "r²SCAN", "program": "dft", "energy_above_hull_meV_per_atom": 0, "magnetic_order": "none"}, "notes_on_the_results": {"notes": ["ε∞ is 2.45 and ε₀ is 6.13, and 1/ε∞ − 1/ε₀, as a mean over directions, is 0.245. The longitudinal polar modes that screen most lie between 20 and 79 meV. One mean stands for them only roughly.", "Electrons, at L: the conductivity mass is 3.5, and α uses ⟨√m⟩² = 4.4. Summed over the polar modes, α is 11.75, and with a mean phonon of 29 meV the length √(ħ/2mω) is 5.5 Å. The polaron is bound by 508 meV, and its mass is 2500. With the band's anisotropy, the coupling is taken to add to the polaron's mass as α = 14.62 would in a round band. By direction and band, the masses run from about 2.0 to 26 or more, so one mass stands for them only roughly. The polaron's binding and mass count as no value, since so strongly coupled a carrier may well trap itself and hop, which a large polaron's model doesn't describe.", "Holes, at H: the conductivity mass is 6.6, and α uses ⟨√m⟩² = 7.9. Summed over the polar modes, α is 15.23, and with a mean phonon of 30 meV the length √(ħ/2mω) is 4.0 Å. The polaron is bound by 816 meV, and its mass is 16000. With the band's anisotropy, the coupling is taken to add to the polaron's mass as α = 19.40 would in a round band. By direction and band, the masses run from about 3.0 to 15 or more, so one mass stands for them only roughly. The polaron's binding and mass are unsure, since so strongly coupled a carrier may well trap itself and hop, which a large polaron's model doesn't describe. None of these numbers for the holes counts as a value, since in r²SCAN another valley at M, or a flat stretch of the band, lies within 0.05 eV of their edge, and the model leaves that out.", "The remaining notes are on the crystal's structure and ground state.", "Learned potentials relaxed some other structures of this formula and put them higher, and DFT didn't calculate them, so one may still be lower."]}, "run_times": {"this_property": ["r²SCAN DFPT Γ-point phonons, permittivity and Born charges with their ground state (9 atoms, 150 k-points, further k-points of its own for the field's response): 18 s on 16 vCPUs (AMD EPYC).", "r²SCAN single point with band energies, 6 runs (9 atoms, 80 k-points): from 5 s (bands at 1 k-point) to 9 s (bands at 71 k-points) on 4 vCPUs (AMD EPYC), summing to 42 s.", "Together these used 7.6 vCPU-minutes."]}}